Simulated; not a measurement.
{"title": "A matched pair for the selective deposition of Si: SiH₄, with no inhibitor, on bare Si and on dried SiO₂", "precursor": "SiH₄ [silane]", "series": ["Selective deposition: each precursor, with no inhibitor, on two surfaces. The first is bare Si(100), with buckled dimers (p(2×2)), and the second is dried amorphous SiO₂, with strained, exposed Si and 1.4 free OH per nm²", "Selective deposition: SiH₄ [silane], with no inhibitor, on two surfaces. The first is bare Si(100), with buckled dimers (p(2×2)), and the second is each member in turn"], "method": "Plane-wave PAW DFT, on periodic slabs. Learned potentials quenched any glass and proposed the poses and paths, and r²SCAN+rVV10 refined the lowest, so it gives the structures, bond lengths and charges. The other functionals' energies are single points on those structures, with hybrids only where the slab has a gap. A lower pose or path may exist, and only a few sorts of first reaction were searched.", "known_errors": "Such calculations failed our test of whether they predict a measured selectivity. A kinetic rule, which we fixed beforehand, turned their energies into a call of growth on one surface, on the other, or with no selectivity. It was right for 22 of 50 published cases (44%), where always saying “no selectivity” is right for 25. Of the 25 selective cases it got 6 and had 3 backwards, and it called 9 of the other 25 selective. Where all the functionals agreed it was right for 19 of 38. On 24 further cases it got 11, as does that same guess. This tests the slabs, the energies and that rule together, and says nothing of any one energy's accuracy. The simpler comparisons of rates that are given here weren't tested themselves, and neither they nor the methods' agreement should be read as a forecast of whether or where a film grows. Each surface is one small, ideal patch, which is taken to stay as it is. A rate is that of the most reactive site that was found, however scarce, so a face with few such sites can seem as reactive as one with many. Steps, grain boundaries, dirt, later reactions, the precursor's decomposition in the gas and the growth of nuclei are left out, so a ratio of first steps' rates isn't a film's selectivity. This method's transition states missed our check against measurements: r²SCAN+rVV10 put 18 of 19, mostly of small molecules on silicon and metals, lower against the gas than experiments do, and was off by 0.38 eV on average (76% of their mean size, or 3.7 decades in a rate at 250 °C), and rev-vdW-DF2 by 0.30 eV (59%). A second check judged r²SCAN+rVV10's mean errors by pass marks that we fixed beforehand. Its measurements are mostly of small molecules, and its desorptions mostly of weakly bound ones, near 200 K. The 55 free-energy barriers to desorption from metals were 22% off, mostly too high, which passes, but is no better than guessing one value for all (rev-vdW-DF2 was 30% off, mostly too low, and misses). Without Au and Ag r²SCAN+rVV10's error is 32%, which would miss. The 31 on bare oxides and graphite were 18% off, which passes (rev-vdW-DF2 was 29% off, and misses). The 20 prefactors of desorption were 1.5 decades off, mostly too high, which only just passes, but is no better than guessing one value for all. The 16 free-energy barriers to a first reaction on metals were 26% off, mostly too low, which misses (rev-vdW-DF2 was 26% off, mostly too low, and misses). The 14 free-energy barriers to a layer's decomposition on metals were 51% off, mostly too high, which misses, and is no better than guessing one value for all (rev-vdW-DF2 was 50% off, and misses). The worst was four times too high, in a perfect layer that left its fragments no free site, and 3 more layers gave no value. The 10 chances that a precursor reacts at a collision were 4.2 decades off, too high in 8, which misses, and is no better than guessing one value for all (rev-vdW-DF2 was 4.0 decades off, too high in 8, and misses). About half of those references are our estimates from the dose that saturates a face, whereas the calculation is for its best site. The 12 chances that H₂ or CH₄ reacts at a collision with a metal were 1.6 decades off, too high in 12, which passes (rev-vdW-DF2 was 1.0 decades off, too high in 10, and passes). The 43 full layers' densities were 27% off, which misses. On metals the outcome was right for 42 of 43 molecules that react on heating, and 18 of 27 that leave whole, which misses. Another 5 of its slowest cases hadn't ended. No rate was checked for a precursor of Mo, Ru or Hf, on a native oxide, or for any precursor on a layer. The dried SiO₂ slab isn't in its lowest form. The values here count from the slab as it was prepared, unless they say otherwise. ", "definitions": "Energies are electronic ones, in eV, with no zero-point term. A binding energy, a top and a reaction energy count from the surface and the molecule apart, and are negative where they lie lower. A reaction's top is its highest saddle, or what stands in for one, and its products may lie higher still. Its barrier is that top above the whole molecule's bound state, as it's given. No barrier was searched between that state and the gas or a path's start, so the desorption barrier is taken as the binding's size. A reaction's values are those of the site where its path was followed, and its product may lie lower at another. A table of the fastest reaction's rates takes each method's own fastest at each temperature. A star marks what is bound to the surface, and ·H a molecule or ligand that has taken up a hydrogen.", "rates": {"about": "Rates are by transition-state theory, from each named method's energies on r²SCAN+rVV10's structures, with a value for each temperature. The spread is the range of the methods' logarithms. rev-vdW-DF2 and optB88-vdW are close kin, so their agreement shows little. Gases are ideal, with their translation, rigid rotation, symmetry number and spin. Calculated vibrations are r²SCAN+rVV10's harmonic ones, of the whole molecule and of the surface's light atoms that it engages. A small imaginary one counts as real, and any under 50 cm⁻¹ is raised to that. Estimated vibrations come from a rule of ours, which turns a gas's rigid motions into soft vibrations and is fitted to calculated ones, so their prefactors are only typical ones. On 919 calculated states, most of them outside that fit, it misses the free energy's thermal part by 12% on average (about 13-fold in a rate at 280 °C), and by far more with bulky ligands, so it's shifted to match a like calculated state where there is one. Every site is taken to cover 0.2 nm², to match the calculated one, to ignore its neighbours and to trap each molecule that strikes it while it's empty. Desorption follows from that by detailed balance. “At once” marks a constant over kT/h, about 10¹³ s⁻¹, where this theory fails and no spread is given. A reaction's rate is how fast an unreacted site is converted for good, if that were its only reaction. A product can fall back until its by-product leaves, or until a further step uses it up, which is assumed to take a second. Only the time that a site spends unreacted is counted, so a rate can exceed that step's. The rate includes the wait for a molecule, so it can't exceed the collisions, and methods that all reach that limit may still differ on the barrier. Tunnelling, other conformers and a weakly bound molecule's free gliding are left out, so the spread isn't the whole error. These are single steps on an ideal face, and not rates of growth.", "celsius": [400, 500, 600], "pressures_Pa": {"precursor": 10}}, "surfaces": {"bare Si": {"is": "bare Si(100), with buckled dimers (p(2×2))", "note": "The p(2×2) buckling stands in for the real face's closely related c(4×2).", "slab's_band_edges_from_the_vacuum_eV": {"r²SCAN+rVV10": {"highest_filled": -5.35, "lowest_empty": -4.9}, "HSE06-D3(BJ)": {"highest_filled": -5.51, "lowest_empty": -4.7}}}, "dried SiO₂": {"is": "dried amorphous SiO₂, with strained, exposed Si and 1.4 free OH per nm²", "note": "This is one patch of 1.5 nm² of one glass, whose sites differ from each other and from other patches'. It has strained small rings, and hollows about 5 Å deep. Its two silanols are a vicinal pair, with no hydrogen bond. One top Si is strongly flattened, and may be unusually reactive.", "slab's_band_edges_from_the_vacuum_eV": {"r²SCAN+rVV10": {"highest_filled": -8.0, "lowest_empty": -2.2}, "HSE06-D3(BJ)": {"highest_filled": -8.93, "lowest_empty": -2.02}}}}, "precursor_on_the_clean_surfaces": {"bare Si": {"cell": "1.18 nm², 72 atoms before the gas, 2×2 k-points and 510 eV", "doubts": ["Scissions were searched for within a row of dimers. One across the trough between two rows is given only if a pose fell that way, and its top might be lower, as one molecule's was by 0.25 eV."], "whole_molecule": {"held_by": "one of its H, which bridges to the face's Si", "shortest_distances_Å": {"its H to the face's Si": 1.81}, "its_most_stretched_bond": "Si–H, by 6%", "binding_energy_eV": {"r²SCAN+rVV10": -0.43, "rev-vdW-DF2": -0.39, "optB88-vdW": -0.42, "HSE06-D3(BJ)": -0.57, "spread": "0.18 eV (42%)"}, "vibrations": "calculated", "desorption": {"log10_prefactor_per_second_at_500_C": 14.4, "log10_rate_constant_per_second": {"r²SCAN+rVV10": [12.2, 12.5, 12.7], "rev-vdW-DF2": [12.6, 12.8, 13.0], "optB88-vdW": [12.3, 12.6, 12.8], "HSE06-D3(BJ)": [11.2, 11.6, 11.9], "spread": [1.4, 1.2, 1.1]}}}, "fastest_reaction_by_r²SCAN+rVV10_at_500_C": {"equation": "SiH₄ → SiH₃* + H* (one of its paths)", "sort": "scission of its Si–H bond", "lengths_at_its_top_Å": {"Si–H, parting": 1.71, "Si–Si, forming": 2.8, "H–Si, forming": 1.61}, "barrier_eV": {"r²SCAN+rVV10": 0.25, "rev-vdW-DF2": 0.32, "optB88-vdW": 0.36, "HSE06-D3(BJ)": 0.32, "spread": "0.11 eV (44%)"}, "top_eV": {"r²SCAN+rVV10": -0.19, "rev-vdW-DF2": -0.06, "optB88-vdW": -0.06, "HSE06-D3(BJ)": -0.25, "spread": "0.19 eV (100%)"}, "vibrations": "calculated", "log10_prefactor_per_second_at_500_C": 12.2}, "log10_rate_of_the_fastest_reaction_per_site_per_second": {"r²SCAN+rVV10": [2.8, 2.6, 1.7], "rev-vdW-DF2": [1.9, 1.6, 0.4], "optB88-vdW": [1.9, 1.8, 0.8], "HSE06-D3(BJ)": [3.2, 3.0, 2.0], "spread": [1.3, 1.4, 1.6]}, "other_reactions": [{"equation": "SiH₄ → SiH₃* + H* (one of its paths)", "doubts": ["Some of these results are doubtful; see the notes after them."], "r²SCAN+rVV10": {"top_eV": 0.1}, "notes_on_the_results": {"doubts": ["Its reaction energy is that of a lower form of the product, to which no way was calculated."]}}]}, "dried SiO₂": {"cell": "1.45 nm², 95 atoms before the gas, 1×1 k-points and 540 eV", "whole_molecule": {"held_by": "no bond or hydrogen bond, going by distances", "shortest_distances_Å": {"its H to the face's H": 2.15}, "bader_charge_of_the_bound_molecule_e": 0.02, "binding_energy_eV": {"r²SCAN+rVV10": -0.31, "rev-vdW-DF2": -0.3, "optB88-vdW": -0.43, "HSE06-D3(BJ)": -0.4, "ωB97M-V": -0.34, "spread": "0.13 eV (42%)"}, "vibrations": "calculated", "desorption": {"log10_prefactor_per_second_at_500_C": 13.5, "log10_rate_constant_per_second": {"r²SCAN+rVV10": [12.4, 12.6, 12.7], "rev-vdW-DF2": [12.5, 12.6, 12.7], "optB88-vdW": [11.6, 11.8, 12.0], "HSE06-D3(BJ)": [11.7, 12.0, 12.1], "ωB97M-V": [12.2, 12.4, 12.5], "spread": [0.9, 0.8, 0.7]}}}, "fastest_reaction_by_r²SCAN+rVV10_at_500_C": {"equation": "SiH₄ → SiH₃* + H*, opening one of the face's Si–O bonds", "doubts": ["Some of these results are doubtful; see the notes after them."], "sort": "scission of its Si–H bond", "lengths_at_its_top_Å": {"Si–H, parting": 1.59, "O–Si, parting": 1.79, "Si–O, forming": 2.12, "H–Si, forming": 1.68}, "bader_charge_of_the_gas's_atoms_at_its_end_e": 0.16, "barrier_eV": {"r²SCAN+rVV10": 0.34, "rev-vdW-DF2": 0.38, "optB88-vdW": 0.44, "HSE06-D3(BJ)": 0.38, "ωB97M-V": 0.44, "spread": "0.10 eV (29%)"}, "top_eV": {"r²SCAN+rVV10": 0.04, "rev-vdW-DF2": 0.08, "optB88-vdW": 0.01, "HSE06-D3(BJ)": -0.03, "ωB97M-V": 0.1, "spread": "0.13 eV"}, "vibrations": "calculated", "log10_prefactor_per_second_at_500_C": 10.9, "notes_on_the_results": {"doubts": ["By r²SCAN+rVV10 at 500 °C its product mostly falls back, so its rate rests on the assumed further step, and would be higher if that is quicker."]}}, "log10_rate_of_the_fastest_reaction_per_site_per_second": {"r²SCAN+rVV10": [-1.4, -2.7, -3.7], "rev-vdW-DF2": [-2.1, -3.3, -4.2], "optB88-vdW": [-1.0, -2.4, -3.4], "HSE06-D3(BJ)": [-1.1, -2.4, -3.4], "ωB97M-V": [-1.2, -2.5, -3.5], "spread": [1.1, 0.9, 0.8]}, "other_reactions": [{"equation": "SiH₄ → SiH₃* + H*", "r²SCAN+rVV10": {"top_eV": 0.04}, "notes_on_the_results": {"doubts": ["At 500 °C its product mostly falls back."]}}]}}, "comparison": {"about": "These are calculated steps on ideal slabs, and no forecast of whether or where a film grows, even where the methods agree. A rule that we built on such steps called 22 of 50 published cases of selective deposition rightly (44%), where always saying “no selectivity” gets 25. What follows comes from the same states as the rates above. The precursor's uptake is how often an empty site gains it for at least a second. Where the bound molecule stays that long, every collision is assumed to count, less any that a calculated saddle before that state turns back. Otherwise it's the collisions times the chance of its likeliest reaction that leaves its central atom there. It has a range where a product can fall back or carry that atom off, or where the whole molecule, if it ignored its neighbours, would fill most sites but leaves within a second, as the further step that uses that state up takes a second or no time. Where r²SCAN+rVV10 has a by-product leave within that second, its calculated exit is the further step, and gives no range.", "log10_of_the_precursor's_uptake_on_bare Si_over_that_on_dried SiO₂": {"r²SCAN+rVV10": ["2.4 to 4.2", "2.1 to 5.3", "1.0 to 5.4"], "rev-vdW-DF2": ["1.8 to 4.0", "1.3 to 4.9", "0.0 to 6.2"], "optB88-vdW": ["1.3 to 2.9", "1.1 to 4.1", "0.0 to 5.3"], "HSE06-D3(BJ)": ["2.4 to 4.3", "2.0 to 5.4", "1.0 to 5.4"], "spread": [1.4, 1.3, 1.0]}, "at_500_C": "By r²SCAN+rVV10, on bare Si the precursor is taken up by reacting (SiH₄ → SiH₃* + H* (one of its paths)), at about 10^3 s⁻¹. On dried SiO₂ the precursor is taken up by reacting (SiH₄ → SiH₃* + H*, opening one of the face's Si–O bonds), at about 10^-3 s⁻¹, or at about 10^1 s⁻¹ if that product, which can fall back, is used up at once. Its calculated uptake is at least tenfold faster on bare Si by all 4 methods."}, "run_times": {"about": "Measured hours of all the calculations that this pair draws on, most of which other records share. A card is a GPU.", "programs": ["dft", "dft", "PET-MAD-S 1.6.0", "simple-dftd3 1.7"], "r²SCAN+rVV10": {"core_hours": 86.74}, "rev-vdW-DF2": {"core_hours": 4.24}, "optB88-vdW": {"core_hours": 4.68}, "HSE06-D3(BJ)": {"core_hours": 21.02}, "ωB97M-V": {"core_hours": 25.21}, "searches, and other runs": {"core_hours": 44.74, "card_hours": 0.05}}}